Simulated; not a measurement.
{"property": "formation energy and charge levels of a defect in a 2D semiconductor or insulator", "host": "monolayer PtS₂ (1T)", "formula": "PtS2", "defect": "Pd on a site of Pt beside a vacancy on a site of S", "symbol": "Pd_Pt–v_S", "series": ["Atoms on a site of Pt, beside a vacancy on a site of S, in monolayer PtS₂, with what is put in changing", "Monolayers with Pd on the site of a cation beside a vacancy on the site of an anion, with the host changing"], "method": "Plane-wave PAW DFT in our DFT code, on a free-standing monolayer that repeats only in its plane, with no symmetry and no vibrations. r²SCAN+rVV10 made 66 rough relaxations in a cell of 36 sites at one k-point, from different sites, remade bonds, random moves and net spins, and from the lowest neutral shapes among 120 relaxations in a learned potential. The search had no starts from the learned potential PET-MAD. In 3,051 other cases its starts gave a neutral form over 0.1 eV (4% of a typical gap) below the other first starts' in 1.0%, and such a form of another defect in 2.4%. That test covered only neutral states. r²SCAN+rVV10 relaxed the lowest few at each charge in the main cell of 75 sites at Γ, and HSE06, which has no dispersion here, relaxed the lowest few of those, and each charge's shape at the next. r²SCAN+rVV10 also tried HSE06's lowest. rev-vdW-DF2 relaxed only r²SCAN+rVV10's lowest, or failing that HSE06's. Each of these three functionals has its own lattice, which is held. Forces were brought under 0.025 eV/Å. The charges from −2 to +2 were tried. The screened hybrid is a single point on HSE06's structure. It is r²SCAN with a share of exact exchange that follows the sheet's calculated screening, from 7% at short range to 100% at long range. Spin–orbit coupling is only in the values that name it, which are single points with any moment along the normal. Each listed charge's lowest state in the main cell was tested by our DFT code's search for lower electronic states. A charged cell is corrected to a lone defect by our own form of the dielectric-slab correction (after Komsa and others, Phys. Rev. X 4, 031044), with r²SCAN+rVV10's static polarisabilities and the far atoms' potentials.", "lab_check_and_known_error": "This kind missed its lab check for levels, sites and ionisation energies, and passed it for the type of doping. The levels were measured by tunnelling in Mo and W dichalcogenides on substrates, while these sheets are free, and are themselves uncertain by 0.1 to 0.35 eV. With spin–orbit shifts added, HSE06's one-electron levels missed 21 measured depths by 0.30 eV on average (14% of the gap, against a mark of 10%), mostly by being shallower, and ordered 87% of clearly different pairs rightly. Its charge transition levels missed 12 by 0.29 eV (15%), the screened hybrid's by 0.27 (14%), and both ordered only 55% rightly. HSE06 had the measured type of doping in 24 of 26 cases, and the site, shape or spin in 10 of 14, some of them measured on thicker crystals, and two hosts' ionisation energies missed by 3% on average. Before doubtful measurements were set aside those were 25 of 29, 10 of 15 and, for three hosts, 6%. No formation energy was checked against a measurement. In r²SCAN+rVV10, and mostly in Mo and W dichalcogenides, a cell about twice as large moved formation energies and levels by 0.02 eV on average (under 1% of the mean energy or gap), though a shallow carrier's can move by 0.2. In that functional VASP repeated 49 formation energies to 0.02 eV on average (0.7% of their mean size), and 99 levels to under 0.01 eV (0.3% of the gap). In 59 cases from across this kind, a search with three times the starts found an HSE06 state that was over 0.1 eV lower (4% of a typical gap) at 10 of 195 charges, by up to 0.85 eV, though at none in a Mo or W dichalcogenide.", "definitions": "A defect counts as named while its guests stay near their sites and no other atom leaves its own by most of a bond. Other defects of the same atoms, such as swaps, weren't searched in full. Charge transition levels are thermodynamic, between the lowest shapes and spins found at each charge, and include the weakly screened energy of charging a sheet in vacuum. Of the band gaps, only the screened hybrid's and G₀W₀'s have that energy too, so a level just beyond another method's edge (a negative depth) can be inside a free sheet's gap. The screened hybrid's depths can be a few tenths of an eV too large, as its gap is mostly wider than G₀W₀'s and lacks spin–orbit coupling. A substrate or a dielectric would narrow the gap, and make donors and acceptors shallower. A carrier spreads over the cell if its mean weight on the outer half of the atoms is over 60% of that on all. A charge that is only such a carrier isn't counted, and a method that doesn't hold a charge has no value for its levels. A defect that is positive at mid-gap acts as a donor, and one that is negative as an acceptor, while a neutral one may still be a deep trap. There two charges are given where a level lies within 0.1 eV, and a neutral defect's spread carrier counts as given up. The screening length is 2π times the in-plane polarisability. One-electron levels are Kohn–Sham eigenvalues above that method's valence band, aligned by the far atoms with no charge correction. They're among the ten bands on either side of the last filled one, less those that spread over the cell. Without spin or spin–orbit coupling each holds two electrons. HSE06's solid reservoirs have r²SCAN+rVV10's cells, which are scaled to its own minimum unless they hold layers, chains or molecules. In a limit that is rich in one of the host's elements, the monolayer sets the other's, and no further compound is considered. A method in which the monolayer is unstable against its elements has no such limits. Heights count from the bent sheet, and nearest atoms are in Å from the defect's middle, with z along the normal. Moments are Hirshfeld's. A small v is a vacancy.", "notes": ["HSE06 suits metals poorly, so its formation energies that rest on metallic Pt are less sure, though the levels don't rest on that. In HSE06, r²SCAN+rVV10 and rev-vdW-DF2 that metal has a cohesion of about 4.9, 6.1 and 5.9 eV an atom.", "HSE06 suits metals poorly, so its formation energies that rest on metallic Pd are less sure, though the levels don't rest on that. In HSE06, r²SCAN+rVV10 and rev-vdW-DF2 that metal has a cohesion of about 3.0, 4.4 and 4.0 eV an atom.", "Pd_Pt–v_S(-2) is counted, in r²SCAN+rVV10 and the runs that start from it, with a net spin of 2 μB.", "Pd_Pt–v_S(-2) has another spin within 0.05 eV in HSE06, so its spin is undecided.", "Pd_Pt–v_S(-2) has opposed moments in HSE06, which favours them, so it may be a broken-symmetry stand-in for the true spin state. Its largest moment is 0.4 μB there, and 0.3 in r²SCAN+rVV10.", "In HSE06 the level to the charge +2 lies well inside the valence band, and isn't listed."], "host_values": {"lattice_constants_Å": {"HSE06": [3.525], "r²SCAN+rVV10": [3.524], "rev-vdW-DF2": [3.551]}, "bonds_in_HSE06_Å": {"Pt–S": [2.38]}, "band_gap_eV": {"HSE06": 2.69, "screened hybrid": 3.16, "r²SCAN+rVV10": 2.06, "rev-vdW-DF2": 1.76, "r²SCAN+rVV10 with spin–orbit coupling": 2.02, "G₀W₀ from r²SCAN, on HSE06's structure": 3.03}, "valence_band_from_the_vacuum_eV": {"HSE06": -7.02, "screened hybrid": -7.26, "r²SCAN+rVV10": -6.68, "rev-vdW-DF2": -6.56, "r²SCAN+rVV10 with spin–orbit coupling": -6.6}, "static_screening_length_in_r²SCAN+rVV10_Å": 37.1, "carriers_trapped_by_the_perfect_sheet": {"about": "In the same cells and methods, the sheet with no defect was searched for a pair of holes or of electrons that traps itself, from joined atoms and broken bonds, and in HSE06 for a single carrier, from a few distortions. A positive depth means that they are lower trapped than in the band, and a negative one that the state is metastable. No barrier to trapping was calculated, and none of this was checked against a measurement.", "states": [{"carriers": "an electron", "structure_in_HSE06": "No bond is made or broken. The largest moment is 0.37 μB, on Pt.", "transition": "(0/-1)", "below_the_conduction_band_eV": {"HSE06": -0.29, "screened hybrid": 0.0}}, {"carriers": "a hole", "structure_in_HSE06": "No bond is made or broken. The largest moment is 0.27 μB, on S.", "transition": "(+1/0)", "above_the_valence_band_eV": {"HSE06": -0.38}}]}, "formation_energy_eV_per_formula_unit": {"HSE06": -1.43, "r²SCAN+rVV10": -1.1, "rev-vdW-DF2": -0.99}}, "formation_energy_when_neutral_eV": {"from fcc Pd, fcc Pt and α-S": {"HSE06": 2.49, "r²SCAN+rVV10": 2.35, "rev-vdW-DF2": 2.11}, "on the two limits": "They are lower bounds, since a guest's own compounds with the host's elements may form first, which can raise them by several eV.", "Pt-rich, with Pd from fcc Pd": {"HSE06": 1.78, "r²SCAN+rVV10": 1.8, "rev-vdW-DF2": 1.62}, "S-rich, with Pd from fcc Pd": {"HSE06": 1.06, "r²SCAN+rVV10": 1.25, "rev-vdW-DF2": 1.12}}, "energy_to_part_it_into_its_two_neutral_defects_eV": {"HSE06": 0.32, "r²SCAN+rVV10": 0.27, "rev-vdW-DF2": 0.24}, "charge_with_the_Fermi_level_at_mid_gap": {"HSE06": "0", "screened hybrid": "0", "r²SCAN+rVV10": "0", "rev-vdW-DF2": "0"}, "charges_stable_within_the_gap": {"HSE06": [1, 0, -1], "screened hybrid": [1, 0, -1]}, "charge_transition_levels": [{"transition": "(+1/0)", "from_the_vacuum_eV": {"HSE06": -6.48, "screened hybrid": -6.53, "r²SCAN+rVV10": -6.53, "rev-vdW-DF2": -6.53, "r²SCAN+rVV10 with spin–orbit coupling": -6.52}, "above_the_valence_band_eV": {"HSE06": 0.53, "screened hybrid": 0.73, "r²SCAN+rVV10": 0.15, "rev-vdW-DF2": 0.03, "r²SCAN+rVV10 with spin–orbit coupling": 0.08}, "below_the_conduction_band_eV": {"HSE06": 2.15, "screened hybrid": 2.43, "r²SCAN+rVV10": 1.91, "rev-vdW-DF2": 1.73, "r²SCAN+rVV10 with spin–orbit coupling": 1.94}}, {"transition": "(0/-1)", "from_the_vacuum_eV": {"HSE06": -5.13, "screened hybrid": -5.09, "r²SCAN+rVV10": -4.96, "rev-vdW-DF2": -4.95, "r²SCAN+rVV10 with spin–orbit coupling": -4.96}, "above_the_valence_band_eV": {"HSE06": 1.88, "screened hybrid": 2.17, "r²SCAN+rVV10": 1.72, "rev-vdW-DF2": 1.62, "r²SCAN+rVV10 with spin–orbit coupling": 1.64}, "below_the_conduction_band_eV": {"HSE06": 0.81, "screened hybrid": 0.99, "r²SCAN+rVV10": 0.35, "rev-vdW-DF2": 0.14, "r²SCAN+rVV10 with spin–orbit coupling": 0.37}}, {"transition": "(-1/-2)", "from_the_vacuum_eV": {"HSE06": -4.04, "screened hybrid": -4.0, "r²SCAN+rVV10": -3.96, "rev-vdW-DF2": -3.97, "r²SCAN+rVV10 with spin–orbit coupling": -3.93}, "above_the_valence_band_eV": {"HSE06": 2.98, "screened hybrid": 3.27, "r²SCAN+rVV10": 2.71, "rev-vdW-DF2": 2.59, "r²SCAN+rVV10 with spin–orbit coupling": 2.67}, "below_the_conduction_band_eV": {"HSE06": -0.29, "screened hybrid": -0.11, "r²SCAN+rVV10": -0.65, "rev-vdW-DF2": -0.83, "r²SCAN+rVV10 with spin–orbit coupling": -0.65}, "notes_on_the_results": {"caution": ["In HSE06 and the screened hybrid the perfect sheet's own level for trapped electrons is deeper than this one or within 0.2 eV of it, so in this step the defect holds them little better, if at all. At the charge -2, r²SCAN+rVV10 has another shape or spin than HSE06, and rev-vdW-DF2 starts from that."]}}], "agreement_of_the_methods": "HSE06, r²SCAN+rVV10 and rev-vdW-DF2 agree on the sign of the formation energy from the elements, and span 0.38 eV, or 15% of the largest. HSE06, screened hybrid, r²SCAN+rVV10 and rev-vdW-DF2 agree on its charge at mid-gap. From the vacuum, the 4 functionals' (+1/0) levels span 0.05 eV, or 2% of HSE06's gap. From the vacuum, the 4 functionals' (0/-1) levels span 0.18 eV, or 7% of HSE06's gap. From the vacuum, the 4 functionals' (-1/-2) levels span 0.08 eV, or 3% of HSE06's gap.", "states": [{"charge": 1, "method": "HSE06", "net_spin_μB": 1, "structure": "One Pd lies on a site of Pt, with 5 S at 2.35 (×2), 2.37 (×2) and 2.41 Å. A site of S is empty, and around it Pt–Pt is 3.51 Å, against 3.53 Å in the perfect sheet. The two sites are 2.38 Å apart.", "largest_moments_μB": ["S 0.26", "Pd 0.15", "S 0.08", "S 0.08", "Pt 0.06", "Pt 0.06", "S 0.06"], "Bader_charges_e": ["Pd +0.45"], "one_electron_levels_in_the_gap_eV": {"HSE06": ["0.41: up, filled, 67% on S, 19% on Pt, 14% on Pd", "1.54: up, empty, 55% on S, 28% on Pt, 17% on Pd", "1.93: up, empty, 52% on S, 45% on Pt", "2.62: up, empty, 60% on S, 22% on Pt, 18% on Pd", "1.08: down, empty, 63% on S, 29% on Pt, 9% on Pd", "2.08: down, empty, 57% on S, 22% on Pd, 21% on Pt", "2.16: down, empty, 53% on S, 44% on Pt", "2.65: down, empty, 60% on S, 23% on Pt, 17% on Pd"], "r²SCAN+rVV10 with spin–orbit coupling": ["0.22: filled", "0.47: empty", "1.02: empty", "1.28: empty", "1.31: empty", "1.49: empty", "1.87 (×2): empty"]}, "charge_correction_eV": 0.78, "nearest_atoms": ["Pd 0.00 -1.00 -0.03", "S 1.74 -2.02 1.21", "S -1.74 -2.02 1.21", "S 1.75 -0.01 -1.24", "S -1.75 -0.01 -1.24", "S 0.00 -3.08 -1.24", "Pt -1.75 2.00 -0.06", "Pt 1.75 2.00 -0.06", "S 0.00 3.02 -1.26", "S -1.74 4.01 1.21", "S 3.48 1.00 1.21", "S 1.74 4.01 1.21", "S -3.48 1.00 1.21", "Pt 1.75 -4.08 -0.01", "Pt -1.75 -4.08 -0.01", "Pt 3.52 -1.03 -0.01", "Pt -3.52 -1.03 -0.01"]}, {"charge": 0, "method": "HSE06", "net_spin_μB": 0, "structure": "One Pd lies 0.07 Å sideways from a site of Pt, with 5 S at 2.33 (×2), 2.39 (×2) and 2.43 Å. A site of S is empty, and around it Pt–Pt is 3.43 Å, against 3.53 Å in the perfect sheet. The two sites are 2.37 Å apart.", "Bader_charges_e": ["Pd +0.45"], "one_electron_levels_in_the_gap_eV": {"HSE06": ["0.75: filled, 64% on S, 25% on Pt, 11% on Pd", "1.93: empty, 55% on S, 24% on Pt, 21% on Pd", "2.20: empty, 53% on S, 46% on Pt"], "r²SCAN+rVV10 with spin–orbit coupling": ["0.05 (×2): filled", "0.47 (×2): filled", "1.33 (×2): empty", "1.58 (×2): empty", "1.97 (×2): empty"]}, "nearest_atoms": ["Pd 0.00 -0.98 -0.06", "S 1.74 -2.02 1.20", "S -1.74 -2.02 1.20", "S 1.75 -0.03 -1.28", "S -1.75 -0.03 -1.28", "Pt 1.71 1.97 -0.09", "Pt -1.71 1.97 -0.09", "S 0.00 -3.10 -1.26", "S 0.00 3.00 -1.30", "S 3.46 0.97 1.19", "S -3.46 0.98 1.19", "S -1.72 3.99 1.18", "S 1.72 3.99 1.19", "Pt -1.75 -4.08 -0.01", "Pt 1.75 -4.08 -0.01", "Pt -3.51 -1.05 -0.04", "Pt 3.51 -1.05 -0.04"]}, {"charge": -1, "method": "HSE06", "net_spin_μB": 1, "structure": "One Pd lies on a site of Pt, with 5 S at 2.33 (×2), 2.37 (×2) and 2.54 Å. A site of S is empty, and around it Pt–Pt is 3.45 Å, against 3.53 Å in the perfect sheet. The two sites are 2.38 Å apart.", "largest_moments_μB": ["Pt 0.36", "S 0.35", "Pd 0.34", "S 0.32", "Pt -0.28", "S -0.25"], "Bader_charges_e": ["Pd +0.47"], "one_electron_levels_in_the_gap_eV": {"HSE06": ["0.03 (×2): up, filled, 74% on S, 24% on Pt", "0.06: up, filled, 72% on S, 26% on Pt", "0.11: up, filled, 73% on S, 24% on Pt", "0.46: up, filled, 68% on S, 19% on Pt, 13% on Pd", "1.05: up, filled, 58% on S, 31% on Pt, 12% on Pd", "2.42: up, empty, 53% on S, 45% on Pt", "0.05 (×2): down, filled, 74% on S, 22% on Pt", "0.08: down, filled, 69% on S, 28% on Pt", "0.15: down, filled, 73% on S, 24% on Pt", "0.88: down, filled, 62% on S, 34% on Pt", "2.17: down, empty, 55% on S, 24% on Pt, 21% on Pd", "2.56: down, empty, 53% on S, 38% on Pt, 8% on Pd"], "r²SCAN+rVV10 with spin–orbit coupling": ["0.04 (×3): filled", "0.10 (×2): filled", "0.21 (×2): filled", "0.51: filled", "0.74: filled", "1.13: filled", "1.59: empty", "1.67: empty", "1.83: empty"]}, "charge_correction_eV": 0.8, "nearest_atoms": ["Pd -0.01 -1.01 -0.04", "S -1.73 0.00 -1.23", "S 1.75 -2.03 1.19", "S 1.73 0.01 -1.23", "S -1.74 -2.04 1.19", "Pt 1.73 2.02 -0.05", "Pt -1.72 2.01 -0.06", "S 0.00 -3.20 -1.32", "S 0.00 3.02 -1.24", "S 3.49 1.02 1.18", "S -3.47 1.00 1.20", "S -1.73 4.03 1.19", "Pt -3.50 -1.03 -0.03", "Pt 3.51 -1.02 -0.03", "S 1.76 4.04 1.17", "Pt 1.76 -4.08 -0.02", "Pt -1.75 -4.09 -0.02"], "next_states_found": [{"higher_by_eV": {"HSE06": 0.26}, "net_spin_μB": 3, "structure": "One Pd lies on a site of Pt, with 5 S at 2.34 (×2), 2.36 (×2) and 2.53 Å. A site of S is empty, and around it Pt–Pt is 3.53 Å, against 3.53 Å in the perfect sheet. The two sites are 2.37 Å apart."}]}, {"charge": -2, "method": "HSE06", "net_spin_μB": 0, "structure": "One Pd lies 0.05 Å along the normal and 0.08 Å sideways from a site of Pt, with 4 S at 2.32 (×2) and 2.34 (×2) Å. From it, that site's other neighbours are 1 S at 2.94 Å. A site of S is empty, and around it Pt–Pt is 3.49 Å, against 3.53 Å in the perfect sheet. The two sites are 2.38 Å apart.", "largest_moments_μB": ["Pt 0.38", "Pt -0.38", "S -0.32", "S 0.32"], "Bader_charges_e": ["Pd +0.40"], "one_electron_levels_in_the_gap_eV": {"HSE06": ["0.04 (×3): up, filled, 72% on S, 22% on Pt, 5% on Pd", "0.20 (×2): up, filled, 66% on S, 23% on Pt, 11% on Pd", "0.25: up, filled, 71% on S, 23% on Pt, 6% on Pd", "0.30: up, filled, 76% on S, 20% on Pt", "0.82: up, filled, 65% on S, 30% on Pt, 5% on Pd", "1.34: up, filled, 62% on S, 19% on Pd, 19% on Pt", "2.54: up, empty, 52% on S, 45% on Pt", "0.04 (×3): down, filled, 72% on S, 22% on Pt, 5% on Pd", "0.20 (×2): down, filled, 66% on S, 23% on Pt, 11% on Pd", "0.25: down, filled, 71% on S, 23% on Pt, 6% on Pd", "0.30: down, filled, 76% on S, 20% on Pt", "0.82: down, filled, 65% on S, 30% on Pt, 5% on Pd", "1.34: down, filled, 62% on S, 19% on Pd, 19% on Pt", "2.54: down, empty, 53% on S, 45% on Pt"], "r²SCAN+rVV10 with spin–orbit coupling": ["0.13 (×3): filled", "0.16: filled", "0.23 (×2): filled", "0.36 (×2): filled", "0.62: filled", "1.04: filled", "1.22: filled", "1.34: filled", "1.79: empty"]}, "charge_correction_eV": 3.23, "nearest_atoms": ["Pd 0.00 -0.98 0.00", "S 1.72 -2.08 1.13", "S -1.72 -2.08 1.13", "S 1.73 -0.01 -1.22", "S -1.73 -0.01 -1.22", "Pt -1.74 2.00 -0.04", "Pt 1.74 2.00 -0.04", "S 0.00 -3.50 -1.50", "S 0.00 3.00 -1.22", "S 3.49 0.97 1.18", "S -3.49 0.97 1.18", "Pt 3.50 -1.06 -0.04", "Pt -3.50 -1.06 -0.04", "S -1.75 4.02 1.20", "S 1.75 4.02 1.20", "Pt 1.75 -4.13 -0.06", "Pt -1.75 -4.13 -0.06"], "next_states_found": [{"higher_by_eV": {"HSE06": 0.04}, "net_spin_μB": 2, "structure": "One Pd lies 0.07 Å sideways from a site of Pt, with 5 S at 2.32 (×2), 2.36 (×2) and 2.77 Å. A site of S is empty, and around it Pt–Pt is 3.49 Å, against 3.53 Å in the perfect sheet. The two sites are 2.37 Å apart."}]}], "run_times": ["r²SCAN+rVV10 single point in our DFT code (36 atoms): 13 s on 4 vCPUs (AMD EPYC).", "r²SCAN+rVV10 rough relaxations of the search, up to eight in turn, in our DFT code, 16 runs (35 atoms): 19 to 588 s each on 4 vCPUs (AMD EPYC 9755).", "relaxations with a learned potential, and not DFT (35 atoms): 7 s on one shared H100.", "r²SCAN+rVV10 single point in our DFT code, 7 runs (74 to 75 atoms): 23 to 108 s each on 16 vCPUs (AMD EPYC, AMD EPYC 9755, Intel Xeon 6975P-C).", "r²SCAN+rVV10 relaxation in our DFT code, 9 runs (74 atoms): 51 to 167 s each on 16 vCPUs (AMD EPYC 9755, Intel Xeon 6975P-C).", "HSE06 single point in our DFT code (75 atoms): 12 s on one H200.", "HSE06 relaxation in our DFT code, 12 runs (74 atoms): 11 to 29 s each on one H100.", "HSE06 search for a lower electronic state in our DFT code, 5 runs (74 atoms): 23 to 78 s each on one H100.", "r²SCAN+rVV10 search for a lower electronic state in our DFT code, 6 runs (74 atoms): 211 to 941 s each on 16 vCPUs (AMD EPYC 9755).", "screened hybrid single point in our DFT code (75 atoms): 20 s on one H200.", "screened hybrid single point with a search for a lower electronic state in our DFT code, 5 runs (74 atoms): 30 to 67 s each on one H100.", "rev-vdW-DF2 single point in our DFT code (75 atoms): 12 s on 16 vCPUs (AMD EPYC).", "rev-vdW-DF2 relaxation with a search for a lower electronic state in our DFT code, 5 runs (74 atoms): 54 to 188 s each on 16 vCPUs (AMD EPYC 9755, Intel Xeon Platinum 8375C).", "r²SCAN+rVV10 spin–orbit single point in our DFT code (75 atoms): 12 s on one H200.", "r²SCAN+rVV10 spin–orbit single point with a search for a lower electronic state in our DFT code, 5 runs (74 atoms): 14 to 63 s each on one H100."]}